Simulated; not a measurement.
{"formula": "CsRhTeO6", "space_group": "P312", "property": "magnetic ground state among collinear orders", "method": {"name": "r²SCAN", "program": "dft", "known_error": "On insulators without a U in our tests, it told rightly whether a magnet has a net moment or is an antiferromagnet in 124 of 135, missed measured ordered moments by 0.4 μB on average, and gave an order to 9 of 22 that really have none. Its competing phases and elements may have used any of our builds. Put on one zero, their energies agreed within 0.13 meV per atom in nine of ten, but about one magnetic run in fifty ended in another state."}, "notes": ["The moments are spins alone, and a site's is that within a sphere whose radius is about 0.4 of its atom's shortest bond. That holds only a third to three quarters of a 4d or 5d ion's spin.", "The values with spin–orbit coupling rest on a further run, with no atom moved and the spins started along c. All the others leave it out.", "The magnetic orders were compared without spin–orbit coupling, which is strong on Rh, and can change which is lowest.", "The nearest spins form triangles, whose three spins can't all be opposed. So a non-collinear order, which this search leaves out, may be lower."], "caution": "Some of these results are doubtful; see the notes after them.", "values": {"magnetic_order": "antiferromagnetic", "kind_of_order_is_decided_in_this_method": true, "net_moment_μB_per_formula_unit": 0.0, "site_moments_μB": {"Rh": [0.87, -0.87], "O": [0.12, -0.12]}, "with_spin_orbit": {"sizes_of_spin_moments_μB": {"Rh": 0.86}}, "without_it_on_the_same_k_points": {"sizes_of_spin_moments_μB": {"Rh": 0.87}}, "list_of_orders": [{"order": "the ground state's order (spins opposed in 2/3 of the Rh–Rh pairs at 5.21 Å and none at 6.80 Å)", "energy_meV_per_magnetic_atom": -2.4}, {"order": "spins opposed in 2/3 of the Rh–Rh pairs at 5.21 Å and all at 6.80 Å", "energy_meV_per_magnetic_atom": -2.2}, {"order": "spins opposed in 2/3 of the Rh–Rh pairs at 5.21 Å and half at 6.80 Å", "energy_meV_per_magnetic_atom": -2.1}, {"order": "spins opposed in none of the Rh–Rh pairs at 5.21 Å and all at 6.80 Å", "energy_meV_per_magnetic_atom": -0.8}, {"order": "parallel spins", "energy_meV_per_magnetic_atom": 0}]}, "structure": {"cell": {"a": 5.208, "c": 6.8}, "sites": [["Cs", "1a", 0, 0, 0], ["Rh", "1d", "1/3", "2/3", 0.5], ["Te", "1f", "2/3", "1/3", 0.5], ["O", "6l", 0.3912, 0.0018, 0.6626]], "relaxed_in": "r²SCAN", "starting_structure": "a calculated one from the Alexandria database"}, "ground_state": {"method": "r²SCAN", "program": "dft", "energy_above_hull_meV_per_atom": 28}, "notes_on_the_results": {"notes": ["By their coarse meshes of k-points, the list's energies can be several meV off.", "Spins are opposed in 2/3 of the Rh–Rh pairs at 5.21 Å and in none at 6.80 Å. The spins form alternating (100) layers, 4.5 Å apart.", "This is the lowest state found from six collinear starts. The list's distances and energies, per Rh, are from rougher runs with fewer k-points, on the structure relaxed from parallel spins. With the two compared states relaxed and with the full k-points, this state lies 2.8 meV per Rh below parallel spins. The list leaves out the state without moments, which lies at +366.", "Without a U, the gap in r²SCAN of a compound with moments on an open d shell can be several times too narrow."]}}